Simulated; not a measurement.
{"conductor": "Al2Sc (C15)", "space_group": "Fd-3m (227)", "shape": "a free-standing (110) film with both faces ending in Al", "atoms_in_the_bare_cut's_repeat": "Al6Sc2", "nominal_thickness_nm_at_r²SCAN's_lattice": 0.36, "series": ["The (110) films of Al2Sc (C15) with both faces ending in Al"], "about": "The ballistic conductance counts the channels that are open along the current, with the atoms at rest. It's the most that this perfect periodic structure could pass, with ideal contacts, and isn't a resistivity: a real line conducts far less once it's longer than a mean free path, and roughness can scatter its surface's states most.", "method": "Plane-wave PAW DFT in VASP, in r²SCAN, PBEsol and RPBE, at 450 eV, with the datasets Al and Sc_sv, about 15 Å of vacuum and no dipole correction. The structure is r²SCAN's, and in PBEsol and RPBE it's scaled evenly to that method's own bulk volume, without being relaxed again. The self-consistent run, which gives the work function, has a Gaussian smearing of 0.06 eV, and k-points that span 60 Å or more. In its fixed potential we took the bands and their slopes at 430 k-points in r²SCAN, on a mesh that is 3 times as fine near the Fermi level. Our own script then continued each level linearly across its cell of that mesh, found the chemical potential at 300 K, and averaged the number of open channels over the electrons' energies. The bulk's values are calculated likewise, along the same direction. The nominal thickness is that of a layer that holds the conductor's atoms at the bulk's mean volume for an atom. The excess energy is at 0 K, over as much of the bulk crystal as its atoms make, with the rest as Al metal. That is a lower bound, as the conductor may form a richer compound before it can stand beside that element. 1 fΩ m² is 10⁻¹⁵ Ω m², and one quantum is 77.5 µS.", "structure_found_by": "It's a flat cut through the crystal. It keeps r²SCAN's bulk lattice along its plane, in the shortest repeat. PBEsol relaxed all its atoms, both as cut and from a shaken start with no symmetry. The shaken one ended no lower, to within 5 meV, so r²SCAN then relaxed the other. Longer repeats and other packings weren't searched, so it needn't be the lowest form, and a real film might reconstruct or break up. r²SCAN's relaxation has 0.1 eV of smearing, and k-points that span 40 Å or more. With those it also tried a start with parallel moments and one with mixed signs. The cell is 0.065 eV lower with moments, so it was relaxed again with them, and the other methods start from those. Each method's final run also started from larger moments, whose state is taken, with no further relaxation, if it's over 3 meV lower. Another magnetic order may be lower still.", "tests": "Our sums gave free electrons' exact conductance within 1% in one, two and three dimensions, but they can miscount at a node or a small gap, usually upwards, unless the mesh there is very fine. Several metals' bulk conductances are within about 1% of those that a second code, our DFT code, gave by another method, and CoSi's and CuAl2's within 3%. A finer mesh moved most tested bulks' by at most about 1%. In seven films, of Cu, Ru, Mo, NiAl, MoP, CoSi and NbAs, a cutoff of 600 eV, 5 Å more vacuum, denser k-points or a finer mesh for the bands moved r²SCAN's conductance by at most 1.1%, its excess energy by 0.4% and its work function by 0.03 eV (0.7%). ", "lab_check": "The conductance hasn't been checked against measurements. The work functions missed our check, on 24 clean faces of ten elements, in films of 1.5 nm or more, against Derry, Kern and Worth's recommended values (as arXiv:1902.07811 quotes them). On average r²SCAN's were 0.28 eV (5.9%) off, PBEsol's 0.20 eV (4.2%) and RPBE's 0.41 eV (8.7%), mostly too low, where our mark was 5%. Their changes between faces were 38 to 43% off, against a mark of 35%, though about 89% had the right sign.", "doubts": ["Some of these results are doubtful; see the notes after them."], "results": {"r²SCAN": {"ballistic_conductance_along": {"[1-10]": {"in_quanta_of_2e2_over_h_per_nm_of_width": 2.82, "per_area_of_the_cross_section_per_fOhm_m2": 0.612, "the_bulk's_per_fOhm_m2": 0.544, "over_the_bulk's": 1.13, "quanta_with_the_chemical_potential_shifted_by_eV": {"-0.2": 4.91, "-0.1": 3.9, "+0.1": 2.33, "+0.2": 1.89}, "percent_in_the_up_spin": 52, "conductivity_over_the_bulk's_if_all_states_had_one_lifetime": 1.24}, "[001]": {"in_quanta_of_2e2_over_h_per_nm_of_width": 2.42, "per_area_of_the_cross_section_per_fOhm_m2": 0.527, "the_bulk's_per_fOhm_m2": 0.534, "over_the_bulk's": 0.987, "quanta_with_the_chemical_potential_shifted_by_eV": {"-0.2": 2.73, "-0.1": 2.52, "+0.1": 2.27, "+0.2": 2.13}, "percent_in_the_up_spin": 58, "conductivity_over_the_bulk's_if_all_states_had_one_lifetime": 1.03}}, "density_of_states_at_the_chemical_potential_per_eV_and_atom_of_the_conductor": 0.542, "the_bulk's_density_of_states": 0.564, "work_function_eV": 4.43, "excess_energy_eV_per_atom": 0.937, "excess_energy_per_nominal_surface_J_m2": 1.49, "moments_in_the_atoms'_spheres_muB": {"least": -0.08, "most": 0.26, "sum": 0.49}}, "PBEsol": {"lengths_scaled_by": 0.9965, "ballistic_conductance_along": {"[1-10]": {"in_quanta_of_2e2_over_h_per_nm_of_width": 4.59, "per_area_of_the_cross_section_per_fOhm_m2": 1.0, "the_bulk's_per_fOhm_m2": 0.545, "over_the_bulk's": 1.84, "quanta_with_the_chemical_potential_shifted_by_eV": {"-0.2": 5.27, "-0.1": 5.26, "+0.1": 3.61, "+0.2": 3.03}, "percent_in_the_up_spin": 49, "conductivity_over_the_bulk's_if_all_states_had_one_lifetime": 1.78}, "[001]": {"in_quanta_of_2e2_over_h_per_nm_of_width": 3.35, "per_area_of_the_cross_section_per_fOhm_m2": 0.732, "the_bulk's_per_fOhm_m2": 0.533, "over_the_bulk's": 1.37, "quanta_with_the_chemical_potential_shifted_by_eV": {"-0.2": 3.06, "-0.1": 3.36, "+0.1": 3.08, "+0.2": 2.9}, "percent_in_the_up_spin": 50, "conductivity_over_the_bulk's_if_all_states_had_one_lifetime": 1.27}}, "density_of_states_at_the_chemical_potential_per_eV_and_atom_of_the_conductor": 1.08, "the_bulk's_density_of_states": 0.627, "work_function_eV": 4.27, "excess_energy_eV_per_atom": 0.96, "excess_energy_per_nominal_surface_J_m2": 1.53, "moments_in_the_atoms'_spheres_muB": {"least": 0.0, "most": 0.12, "sum": 0.24}}, "RPBE": {"lengths_scaled_by": 1.0119, "ballistic_conductance_along": {"[1-10]": {"in_quanta_of_2e2_over_h_per_nm_of_width": 3.53, "per_area_of_the_cross_section_per_fOhm_m2": 0.758, "the_bulk's_per_fOhm_m2": 0.533, "over_the_bulk's": 1.42, "quanta_with_the_chemical_potential_shifted_by_eV": {"-0.2": 5.43, "-0.1": 4.8, "+0.1": 2.89, "+0.2": 2.38}, "percent_in_the_up_spin": 53, "conductivity_over_the_bulk's_if_all_states_had_one_lifetime": 1.36}, "[001]": {"in_quanta_of_2e2_over_h_per_nm_of_width": 2.58, "per_area_of_the_cross_section_per_fOhm_m2": 0.555, "the_bulk's_per_fOhm_m2": 0.523, "over_the_bulk's": 1.06, "quanta_with_the_chemical_potential_shifted_by_eV": {"-0.2": 2.97, "-0.1": 2.85, "+0.1": 2.67, "+0.2": 2.75}, "percent_in_the_up_spin": 55, "conductivity_over_the_bulk's_if_all_states_had_one_lifetime": 1.02}}, "density_of_states_at_the_chemical_potential_per_eV_and_atom_of_the_conductor": 0.87, "the_bulk's_density_of_states": 0.631, "work_function_eV": 4.2, "excess_energy_eV_per_atom": 0.824, "excess_energy_per_nominal_surface_J_m2": 1.28, "moments_in_the_atoms'_spheres_muB": {"least": -0.05, "most": 0.19, "sum": 0.35}}}, "agreement_on_the_conductance_per_area": {"[1-10]": {"range_across_methods_as_percent_of_their_mean": 49, "it_is": "above the bulk's in every method"}, "[001]": {"range_across_methods_as_percent_of_their_mean": 34, "it_is": "within 3% of the bulk's in at least one method"}}, "inside_the_film": {"about": "In r²SCAN. The shares of the conductance along [1-10] weigh each state by its projections on the atoms' spheres, which favour d orbitals.", "layers": 3, "spacings_of_the_top_layers_in_the_bulk_and_here_A": [[1.336, 1.291], [1.336, 1.291]], "percent_of_the_conductance_by_layer_from_the_top": [["Al2", 12.9], ["Al2Sc2", 74.2], ["Al2", 12.9]]}, "structure_in_r²SCAN": {"repeat_A": [[5.3436, 0.0, 0.0], [0.0, 7.557, 0.0]], "currents'_directions": {"[1-10]": [1.0, 0.0, 0.0], "[001]": [0.0, 1.0, 0.0]}, "atoms_A": [["Al", 0.0, 4.965, 7.562], ["Al", 2.672, 8.258, 7.556], ["Al", 1.338, 10.391, 8.85], ["Al", 4.006, 10.391, 8.85], ["Sc", 2.672, 5.577, 8.85], ["Sc", 0.0, 7.65, 8.85], ["Al", 2.672, 8.258, 10.144], ["Al", 0.0, 4.965, 10.138]], "their_moments_muB": [-0.08, 0.08, 0.01, 0.01, 0.2, 0.25, 0.08, -0.08]}, "notes_on_the_results": {"doubts": ["It has moments in r²SCAN, unlike the bulk in these runs. r²SCAN tends to overestimate a metal's moments, so they may be too large or spurious."]}, "run_times": ["r²SCAN relaxation of a bulk crystal, in VASP, 4 runs (1 to 6 atoms): 12 to 64 s each on 16 vCPUs (AMD EPYC, Intel Xeon).", "r²SCAN bands of a bulk crystal, in VASP (6 atoms): 195 s on 32 vCPUs (AMD EPYC).", "PBEsol relaxation of a bulk crystal, in VASP, 4 runs (1 to 6 atoms): 6 to 39 s each on 16 vCPUs (AMD EPYC, Intel Xeon).", "PBEsol bands of a bulk crystal, in VASP (6 atoms): 81 s on 32 vCPUs (AMD EPYC).", "RPBE relaxation of a bulk crystal, in VASP, 4 runs (1 to 6 atoms): 6 to 61 s each on 16 vCPUs (AMD EPYC, Intel Xeon).", "RPBE bands of a bulk crystal, in VASP (6 atoms): 93 s on 32 vCPUs (AMD EPYC).", "PBEsol relaxation of a film, in VASP, 2 runs (8 atoms): 93 to 162 s each on 16 vCPUs (AMD EPYC).", "r²SCAN relaxation of a film, in VASP, 2 runs (8 atoms): 357 to 1,098 s each on 16 vCPUs (AMD EPYC).", "r²SCAN single point of a film, in VASP, 3 runs (8 atoms): 374 to 785 s each on 16 vCPUs (AMD EPYC, Intel Xeon).", "r²SCAN bands of a film, in VASP (8 atoms): 11,245 s on 16 vCPUs (AMD EPYC).", "r²SCAN single point of a bulk crystal, in VASP, 2 runs (1 to 6 atoms): 20 to 349 s each on 16 vCPUs (AMD EPYC).", "PBEsol bands of a film, in VASP (8 atoms): 3,297 s on 16 vCPUs (AMD EPYC).", "PBEsol single point of a film, in VASP (8 atoms): 243 s on 16 vCPUs (Intel Xeon).", "PBEsol single point of a bulk crystal, in VASP, 2 runs (1 to 6 atoms): 5 to 152 s each on 16 vCPUs (AMD EPYC).", "RPBE bands of a film, in VASP (8 atoms): 2,407 s on 16 vCPUs (AMD EPYC).", "RPBE single point of a film, in VASP (8 atoms): 222 s on 16 vCPUs (Intel Xeon).", "RPBE single point of a bulk crystal, in VASP, 2 runs (1 to 6 atoms): 37 to 101 s each on 16 vCPUs (AMD EPYC)."]}